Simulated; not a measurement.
{"step": "cyclo[CH2CH2CH2CH2CH]* → cyclo[CH2CH2CH2CHCH]* + H*", "face": "Mo(321)", "about": "Part of a network of reactions for the thermal atomic layer deposition of Mo on itself. The slab was cut from the crystal at rev-vdW-DF2's lattice (a = 3.149 Å), and is 8.2 Å thick, with its lowest 45% of atoms held. It has narrow (110) terraces, between close-packed steps. In rev-vdW-DF2's tests of this slab with Cl, CO and an adatom, a finer k-mesh than the energies' moved an energy of adsorption by up to 0.02 eV (0.9%), a wider cell (where the site was the same) by 0.010 eV (0.5%), and more held layers by 0.007 eV (0.4%), where the percentages are of those energies' mean size.", "method": "Plane-wave PAW DFT in our DFT code. rev-vdW-DF2 made the structures and vibrations, from starts that learned potentials proposed, and r²SCAN+rVV10, optB88-vdW and RPBE are single points on those structures. optB88-vdW is close kin to rev-vdW-DF2, so their agreement shows little, and RPBE has no dispersion, so it binds large fragments too weakly. A star marks what is adsorbed. Each fragment is alone in its cell on a clean face, where a film that grows is crowded and rough. Energies are electronic, with no zero-point energy unless they say so. The slab is Mo66, with its lowest 30 atoms held, in a cell of 1.11 nm² by 25 Å, with a dipole correction. Its k-mesh is 2×2 shifted for structures and 3×3 for energies, which are extrapolated from a Gaussian smearing of 0.2 eV. Each energy had a search for lower electronic states. rev-vdW-DF2's also tested for a magnet, and the other methods have spin only where it found one. Wavenumbers are with the slab held still, so by the reduced mass the stretch of a bond to one of its atoms is too low, by up to about half where that atom is much the lighter. Reactants and products are each at their lowest found, and apart, from runs that aren't among those timed here. Atoms count as bonded within 1.22 times the sum of their covalent radii plus 0.1 Å, and hollows of different stacking aren't told apart.", "search": "The learned potential PET-MAD began 18 scans and 40 guesses with the bonds half made, and refined the lowest, which it also tried at 24 other places. Another learned potential climbed from 32 copies of the lowest tops. DFT tried 4 of the lowest paths, and a lower one may exist. Moves between sites and conformers are taken to be faster than the step. One calculator jumped between all these structures, which is the likely cause of any warning on its trajectory's energy.", "known_errors": ["Against 15 barriers of small molecules on Ru, Rh, Ir and NiAl, derived from measurements (three are those of functionals that match molecular beams, one of them RPBE), the mean absolute error was 0.41 eV (46% of the mean size) in rev-vdW-DF2, 0.50 (55%) in r²SCAN+rVV10, 0.35 (39%) in optB88-vdW and 0.16 (18%) in RPBE. On average rev-vdW-DF2 put the 7 from the gas 0.56 eV (77%) too low, the 5 splittings on the surface 0.29 eV (31%) too low and the 3 recombinations 0.28 eV (22%) too high. In rev-vdW-DF2, 29 differences between them of over 0.2 eV (0.87 on average) were 58% off, and 86% had the right sign. So rev-vdW-DF2 missed our pass mark (0.2 eV and 25%, with differences under 50% off and 85% right in sign). RPBE met it. Trends between faces are barely tested. No measured case had a halogen, a precursor or a large ligand, or was on Mo or a silicide.", "A random 162 steps were searched again on PET-MAD alone, about three times as hard and from another seed. In rev-vdW-DF2 its top was over 0.1 eV lower (about 14% of a typical barrier) in 24, and that much higher in 11. Only 10 of the lower ones were converged saddles that lead to the products, and those were at most 0.5 eV lower.", "As a test of the program alone, VASP made r²SCAN+rVV10 single points on the same structures for 1099 steps of smaller fragments without spin. Its barriers differed from our DFT code's by a mean 0.004 eV (0.6% of their mean size), and by at most 0.03."], "outcome": "The top is a saddle that was converged on DFT's forces, with a negative curvature along its mode. DFT relaxations from its two sides gave the structures before and after it. Those could stop at 0.05 eV/Å, so either may be a shelf and no true minimum.", "top_above_the_reactants_eV": {"rev-vdW-DF2": 0.15, "r²SCAN+rVV10": 0.15, "optB88-vdW": 0.18, "RPBE": 0.25, "range": "0.10 eV, 55% of their mean size (0.03 eV without RPBE)"}, "reaction_energy_eV": {"rev-vdW-DF2": -0.41, "r²SCAN+rVV10": -0.5, "optB88-vdW": -0.41, "RPBE": -0.29, "range": "0.21 eV, 52% of their mean size (0.09 eV without RPBE)", "signs": "agree"}, "rates": {"about": "By transition-state theory, at kT/h over the highest in free energy of the top and the two sides, with no tunnelling, diffusion or count of equivalent paths. Where two fragments meet, a constant is per site, and is to be multiplied by both coverages. The adsorbate's atoms vibrate harmonically on a rigid slab, with imaginary modes and those under 50 cm⁻¹ raised to that, which understates the entropy of what is loosely bound.", "°C": [200, 300, 400], "forward": {"rev-vdW-DF2_zero_point_change_to_the_top_eV": -0.12, "rev-vdW-DF2_prefactor_over_the_top_at_300_°C_per_s": "5.4e+12", "log10_rate_constant_per_s": {"rev-vdW-DF2": [12.3, 12.4, 12.5], "r²SCAN+rVV10": [12.4, 12.5, 12.6], "optB88-vdW": [12.0, 12.2, 12.4], "RPBE": [11.3, 11.6, 11.8], "range": [1.1, 0.9, 0.8], "range_without_RPBE": [0.4, 0.3, 0.2]}}, "backward": {"rev-vdW-DF2_zero_point_change_to_the_top_eV": 0.01, "rev-vdW-DF2_prefactor_over_the_top_at_300_°C_per_s": "7.4e+12", "log10_rate_constant_per_s": {"rev-vdW-DF2": [6.7, 7.8, 8.6], "r²SCAN+rVV10": [5.8, 7.0, 7.9], "optB88-vdW": [6.4, 7.5, 8.4], "RPBE": [6.9, 8.0, 8.7], "range": [1.1, 1.0, 0.8], "range_without_RPBE": [0.9, 0.8, 0.7]}}}, "in_rev-vdW-DF2": {"apart": {"cyclo[CH2CH2CH2CH2CH]*": "C to 2 Mo; C to 1 Mo; H to 1 Mo", "cyclo[CH2CH2CH2CHCH]*": "C to 2 Mo; C to 1 Mo (×2)", "H*": "H to 2 Mo"}, "along_the_path": {"before": {"eV_against_the_top_on_the_structures_mesh": -0.13, "parting_C12–H14_Å": 1.2, "bonded": "C to 2 Mo; C to 1 Mo; H to 1 Mo"}, "top": {"eV_against_the_top_on_the_structures_mesh": 0.0, "parting_C12–H14_Å": 1.53, "bonded": "C to 2 Mo; C to 1 Mo; H to 1 Mo"}, "after": {"eV_against_the_top_on_the_structures_mesh": -0.31, "parting_C12–H14_Å": 2.54, "bonded": "C to 2 Mo; H to 1 Mo; C to 1 Mo; H to 3 Mo"}}, "at_the_top": {"bonds_to_the_slab_Å": {"C1–Mo(s)": [2.31, 2.35], "C12–Mo(s)": [2.33], "H14–Mo(s)": [1.81]}, "own_bonds_Å": {"C1–C3": 1.55, "C3–C6": 1.53, "C6–C9": 1.53, "C1–C12": 1.48, "C9–C12": 1.53}, "bader_charge_e": -0.6, "bader_charges_e": {"C1": -0.37, "C3": 0.02, "C6": 0.03, "C9": 0.05, "C12": -0.14}, "work_function_eV": {"clean": 4.45, "with_it": 3.89}, "d_band_centre_of_the_bonded_atoms_when_clean_eV": -0.15, "largest_move_of_a_slab_atom_Å": 0.16, "wavenumbers_cm-1": "809i 55 58 112 146 234 267 333 438 552 626 712 832 842 869 892 906 931 996 1010 1044 1062 1124 1146 1173 1206 1231 1269 1288 1301 1416 1420 1434 1693 2760 2880 2901 2925 2934 2976 3000 3024", "structure_Å": "C1 0.00 0.00 1.99; H2 -0.06 -1.09 2.22; C3 1.27 0.72 2.51; H4 2.12 0.71 1.80; H5 1.61 0.21 3.43; C6 0.78 2.13 2.82; H7 0.74 2.72 1.88; H8 1.43 2.67 3.53; C9 -0.65 1.92 3.34; H10 -1.27 2.82 3.28; H11 -0.63 1.59 4.39; C12 -1.17 0.77 2.48; H13 -2.02 0.20 2.87; H14 -2.03 1.59 1.52; Mo(s) -1.19 0.75 0.15; Mo(s) 0.77 -1.12 0.07"}}, "run_times": ["a search for a fragment's poses with the learned potential PET-MAD (80 atoms): 235 s on 16 vCPUs (AMD EPYC).", "a search for a step's saddles with the learned potential PET-MAD (80 atoms): 666 s on 16 vCPUs (AMD EPYC).", "rev-vdW-DF2 search for a saddle and its ends in our DFT code, with the learned potential PET-MAD choosing the steps, 2 runs (80 atoms): 361 to 848 s each on 16 vCPUs (AMD EPYC).", "rev-vdW-DF2 relaxation of a slab in our DFT code (66 atoms): 29 s on 16 vCPUs (AMD EPYC).", "rev-vdW-DF2 single point on a slab in our DFT code, with a search for lower electronic states, 3 runs (66 to 80 atoms): 16 to 300 s each on 16 vCPUs (AMD EPYC).", "r²SCAN+rVV10 single point on a slab in our DFT code, with a search for lower electronic states, 2 runs (66 to 80 atoms): 117 to 155 s each on 16 vCPUs (AMD EPYC).", "optB88-vdW single point on a slab in our DFT code, with a search for lower electronic states, 2 runs (66 to 80 atoms): 36 to 50 s each on 16 vCPUs (AMD EPYC).", "RPBE single point on a slab in our DFT code, with a search for lower electronic states, 2 runs (66 to 80 atoms): 34 to 52 s each on 16 vCPUs (AMD EPYC).", "searches for saddles and their ends with a learned potential, and not DFT (80 atoms): 26 s on one shared H100.", "rev-vdW-DF2 force constants of an adsorbate by finite differences in our DFT code, 3 runs (80 atoms): 377 to 450 s each on 16 vCPUs (AMD EPYC)."]}